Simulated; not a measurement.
{"formula": "BiCdSe2Br", "space_group": "Pnma", "property": "lattice thermal conductivity", "of": {"temperature_K": 300}, "method": {"name": "the phonons' Boltzmann equation with three-phonon, four-phonon and isotope scattering, and wave-like tunnelling between branches, on forces from r²SCAN+rVV10", "program": "The DFT code, phono3py 4.13 and FourPhonon 1.3, with our own scripts for the force constants", "known_error": "In our test of r²SCAN near 300 K on 7 crystals with such strongly damped phonons, it was typically a factor of 1.4 from the measured value, and mostly too low."}, "notes": ["The conductivity is a mean over directions, for the perfect lattice as it is at 0 K, whether or not that survives to this temperature.", "The force constants were fitted to the forces in 70 randomly displaced supercells, with Born charges found by perturbation theory with r²SCAN.", "The strongest bonds set the cubic forces' share, which says little of a loosely held atom.", "The carriers' medians are weighted by the heat that each mode carries, and that of the free path needn't be the product of the other two. These medians follow whichever modes still carry the heat, so more scattering can raise them.", "Branches are counted from the lowest at each wavevector.", "The phonons' mesh has 325 wavevectors, and a listed mode's share of the heat is that of all its equivalent wavevectors together. The modes nearest Γ also stand for the longer waves that the mesh misses, so their shares, and those of the lowest frequencies, depend on the mesh.", "Tunnelling between branches is in the conductivity, and is left out of the shares of the heat and of the medians.", "An element's sites are numbered in the order in which the structure lists them.", "Wavevectors q are in the reciprocal axes of the conventional cell.", "The vibrations are calculated without spin–orbit coupling, which can shift them with such heavy atoms.", "The remaining notes are on the crystal's structure and ground state.", "Without spin–orbit coupling, the gap in r²SCAN+rVV10 of a compound of Pb, Bi or Po can be far wider than the real one, as it is in PbTe and Bi₂Te₃.", "With spin–orbit coupling a gap in r²SCAN+rVV10 is usually too narrow, so it needn't be nearer the real one than the gap without."], "caution": "Some of these results are doubtful; see the notes after them.", "values": {"conductivity_W_per_m_K": 0.78, "conductivity_by_axis_W_per_m_K": {"a": 0.62, "b": 1.1, "c": 0.63}, "isotopically_pure_conductivity_W_per_m_K": 0.79, "conductivity_in_100_nm_grains_W_per_m_K": 0.67, "conductivity_by_axis_within_one_100_nm_grain_W_per_m_K": {"a": 0.54, "b": 0.95, "c": 0.52}, "frequency_below_which_heat_is_carried_in_100_nm_grains_cm-1": {"50%": 30, "90%": 109}, "percent_of_heat_by_the_lowest_three_branches_in_100_nm_grains": 52, "lattice_thermal_diffusivity_mm2_per_s": 0.53, "isochoric_heat_capacity_MJ_per_m3_K": 1.49, "heat_carriers": {"median_free_path_nm": 13, "median_speed_km_per_s": 1.3, "median_lifetime_ps": 9.5, "percent_of_heat_capacity_that_carries_half_the_heat": 0.87}, "frequency_below_which_heat_is_carried_cm-1": {"50%": 26, "90%": 92}, "percent_of_heat_by_frequency_cm-1": {"0 to 20": 37, "20 to 40": 33, "40 to 60": 12, "60 to 80": 5, "80 to 100": 3, "100 to 120": 3, "120 to 140": 2, "over 140": 4}, "percent_of_heat_by_branch": {"1": 25, "2": 15, "3": 20, "4": 6, "5": 3, "6": 1, "7 to 60": 30}, "modes_that_carry_the_most_heat": [{"branch": 3, "at": "q = (0, 0, 1/5)", "equivalent_wavevectors": 2, "frequency_cm-1": 14, "speed_km_per_s": 2.7, "lifetime_ps": 45, "percent_of_heat": 3.8}, {"branch": 3, "at": "q = (0, 1/13, 0)", "equivalent_wavevectors": 2, "frequency_cm-1": 20, "speed_km_per_s": 3.1, "lifetime_ps": 23, "percent_of_heat": 3.4}, {"branch": 1, "at": "q = (0, 1/13, 1/5)", "equivalent_wavevectors": 4, "frequency_cm-1": 12, "speed_km_per_s": 1.5, "lifetime_ps": 55, "percent_of_heat": 3.3}, {"branch": 1, "at": "q = (0, 1/13, 0)", "equivalent_wavevectors": 2, "frequency_cm-1": 10, "speed_km_per_s": 1.6, "lifetime_ps": 64, "percent_of_heat": 2.5}, {"branch": 3, "at": "q = (1/5, 1/13, 0)", "equivalent_wavevectors": 4, "frequency_cm-1": 27, "speed_km_per_s": 2.7, "lifetime_ps": 13, "percent_of_heat": 2.5}, {"branch": 2, "at": "q = (0, 1/13, 1/5)", "equivalent_wavevectors": 4, "frequency_cm-1": 13, "speed_km_per_s": 1.6, "lifetime_ps": 36, "percent_of_heat": 2.2}, {"branch": 3, "at": "q = (1/5, 0, 0)", "equivalent_wavevectors": 2, "frequency_cm-1": 19, "speed_km_per_s": 2.6, "lifetime_ps": 18, "percent_of_heat": 2.2}, {"branch": 3, "at": "q = (1/5, 0, 1/5)", "equivalent_wavevectors": 4, "frequency_cm-1": 23, "speed_km_per_s": 2.3, "lifetime_ps": 15, "percent_of_heat": 2.1}], "heat_capacity_weighted_anharmonic_linewidth_percent_of_frequency": 5.3, "cubic_forces_at_classical_thermal_displacements_percent_of_harmonic": 20, "four_phonon_percent_of_heat_carrying_phonons_scattering": 9, "tunnelling_percent_of_conductivity": 25}, "structure": {"cell": {"a": 10.003, "b": 4.123, "c": 13.123}, "sites": [["Bi", "4c", 0.1926, 0.25, 0.0279], ["Cd", "4c", 0.4945, 0.25, 0.7634], ["Se", "4c", 0.2511, 0.25, 0.6703], ["Se", "4c", 0.4446, 0.25, 0.3862], ["Br", "4c", 0.0743, 0.25, 0.3961]], "relaxed_in": "r²SCAN+rVV10", "starting_structure": "a measured one from the Crystallography Open Database"}, "ground_state": {"method": "r²SCAN+rVV10", "program": "dft", "energy_above_hull_meV_per_atom": 0, "magnetic_order": "none"}, "notes_on_the_results": {"notes": ["The conductivity would be 8% higher without four-phonon scattering, and unchanged in the relaxation-time approximation.", "Our own correction for the longest sound waves, which phono3py's mesh samples poorly, gives 11% of the conductivity.", "The grains' walls are taken to scatter every phonon. The conductivity in grains includes 0.20 W/(m K) of tunnelling, which was calculated again with the walls' scattering added to the modes' widths. The values by axis within one grain include tunnelling.", "Tunnelling isn't calculated again for the mean values without four-phonon scattering and with one isotope of each element, but is held at 0.20 W/(m K).", "By the fitted force constants, the lowest optical mode at Γ is 26 cm⁻¹, moving the atoms mostly along b, with 63% of its kinetic energy on Bi, 16% on Se and 15% on Cd; and the lowest mode of the waves that double the cell, at q = (1/2, 0, 0), is 20 cm⁻¹, moving the atoms mostly along b, with 52% of its kinetic energy on Bi, 21% on Se (12% on Se1) and 18% on Cd. Under 40 cm⁻¹ the fit can be off by tens of cm⁻¹, and can hide a weak instability. A mode can be low because its atoms are heavy, so these shares needn't show which atom is held most loosely.", "At 300 K its phonons are strongly damped. Heat then also shifts their frequencies, which is left out, and can change the value by a third or more.", "A separate calculation of its harmonic spectrum, by frozen waves, found no imaginary mode at its own wavevectors.", "The remaining notes are on the crystal's structure and ground state.", "The ground state's band edges weren't searched for again with spin–orbit coupling, so its gap with that may be too wide."]}, "run_times": {"this_property": ["Drawing of randomly displaced supercells: 1 s on 4 vCPUs (AMD EPYC).", "r²SCAN+rVV10 single point, 74 runs: from 17 s (80 atoms, 4 k-points) to 2.2 min (100 atoms, 12 k-points) on 16 vCPUs, summing to 54 min.", "r²SCAN DFPT permittivity and Born charges with their ground state (20 atoms, 36 k-points, 108-point k-mesh for the density and further k-points of its own for the field's response): 3.0 min on 16 vCPUs (Intel Xeon).", "phono3py and FourPhonon, phonon Boltzmann transport with three-phonon scattering and randomly sampled four-phonon processes, after a fit of force constants to given forces (20 atoms, 325 three-phonon q-points): 4.2 min on 16 vCPUs (AMD EPYC).", "Together these used 16 vCPU-hours."]}}